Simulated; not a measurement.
{"formula": "Sr3HoRhO6", "space_group": "R-3c", "property": "lattice thermal conductivity", "of": {"temperature_K": 600}, "method": {"name": "the phonons' Boltzmann equation with three-phonon, four-phonon and isotope scattering, and wave-like tunnelling between branches, on forces from r²SCAN", "program": "Our DFT code, phono3py 4.13 and FourPhonon 1.3, with our own scripts for the force constants", "known_error": "In our test of r²SCAN near 300 K on 44 crystals that are bonded in three dimensions, it lay typically 13% above single crystals' measured values and 50% above polycrystals', and one in ten was off by a factor of 2."}, "notes": ["The crystal is taken as perfectly ordered, and any mixing of its elements on one kind of site, as in a solid solution, would usually lower the conductivity, and greatly if their masses differ widely.", "The conductivity is a mean over directions, for the perfect lattice as it is at 0 K, whether or not that survives to this temperature.", "The force constants were fitted to the forces in 64 randomly displaced supercells, with Born charges found by perturbation theory in our DFT code with r²SCAN.", "The strongest bonds set the cubic forces' share, which says little of a loosely held atom.", "The carriers' medians are weighted by the heat that each mode carries, and that of the free path needn't be the product of the other two. These medians follow whichever modes still carry the heat, so more scattering can raise them.", "Branches are counted from the lowest at each wavevector.", "The phonons' mesh has 375 wavevectors, and a listed mode's share of the heat is that of all its equivalent wavevectors together. The modes nearest Γ also stand for the longer waves that the mesh misses, so their shares, and those of the lowest frequencies, depend on the mesh.", "Tunnelling between branches is in the conductivity, and is left out of the shares of the heat and of the medians.", "The 4f levels of Ho, which scatter phonons and hold heat in a real crystal, are left out.", "Wavevectors q are in the reciprocal axes of the conventional cell.", "Our tests of these vibrations against measurement had no crystal with a partly filled 4f shell in the core.", "The remaining notes are on the crystal's structure and ground state.", "Ho is calculated as trivalent, with its 4f electrons held in the core, so their moment and levels are left out. Its PAW file is pslibrary's, regenerated with an added f projector that was set by agreement with VASP.", "The gap in r²SCAN is usually too narrow, but the 4f levels that are left out, above all Pr's and Tb's, can really lie inside a wide gap, and make the real one narrower still."], "structure": {"cell": {"a": 9.77, "c": 11.289}, "sites": [["Sr", "18e", 0.3694, 0, 0.25], ["Ho", "6a", 0, 0, 0.25], ["Rh", "6b", 0, 0, 0], ["O", "36f", 0.022, 0.1782, 0.387]], "relaxed_in": "r²SCAN", "starting_structure": "a calculated one from the Materials Project"}, "values": {"conductivity_W_per_m_K": 2.8, "conductivity_by_axis_W_per_m_K": {"a": 2.3, "b": 2.3, "c": 3.9}, "isotopically_pure_conductivity_W_per_m_K": 2.8, "conductivity_in_100_nm_grains_W_per_m_K": 2.3, "conductivity_by_axis_within_one_100_nm_grain_W_per_m_K": {"a": 1.9, "b": 1.9, "c": 3.2}, "frequency_below_which_heat_is_carried_in_100_nm_grains_cm-1": {"50%": 76, "90%": 203}, "percent_of_heat_by_the_lowest_three_branches_in_100_nm_grains": 64, "lattice_thermal_diffusivity_mm2_per_s": 1.0, "isochoric_heat_capacity_MJ_per_m3_K": 2.79, "heat_carriers": {"median_free_path_nm": 13, "median_speed_km_per_s": 2.9, "median_lifetime_ps": 3.8, "percent_of_heat_capacity_that_carries_half_the_heat": 0.85}, "frequency_below_which_heat_is_carried_cm-1": {"50%": 66, "90%": 177}, "percent_of_heat_by_frequency_cm-1": {"0 to 50": 36, "50 to 100": 40, "100 to 150": 11, "150 to 200": 5, "200 to 250": 3, "250 to 300": 1, "over 300": 4}, "percent_of_heat_by_branch": {"1": 20, "2": 24, "3": 26, "4": 6, "5": 4, "6": 1, "7 to 66": 20}, "modes_that_carry_the_most_heat": [{"branch": 3, "at": "q = (1/5, 0, 0)", "equivalent_wavevectors": 6, "frequency_cm-1": 41, "speed_km_per_s": 5.2, "lifetime_ps": 11, "percent_of_heat": 5.5}, {"branch": 3, "at": "q = (0, 0, 1/5)", "equivalent_wavevectors": 2, "frequency_cm-1": 37, "speed_km_per_s": 6.2, "lifetime_ps": 27, "percent_of_heat": 4.8}, {"branch": 1, "at": "q = (1/5, 0, 0)", "equivalent_wavevectors": 6, "frequency_cm-1": 23, "speed_km_per_s": 2.9, "lifetime_ps": 20, "percent_of_heat": 3.1}, {"branch": 2, "at": "q = (1/5, 0, 0)", "equivalent_wavevectors": 6, "frequency_cm-1": 25, "speed_km_per_s": 3.1, "lifetime_ps": 16, "percent_of_heat": 2.9}, {"branch": 2, "at": "q = (0, 1/5, 1/5)", "equivalent_wavevectors": 6, "frequency_cm-1": 33, "speed_km_per_s": 3.3, "lifetime_ps": 17, "percent_of_heat": 2.7}, {"branch": 3, "at": "q = (0, 1/5, 1/5)", "equivalent_wavevectors": 6, "frequency_cm-1": 53, "speed_km_per_s": 5.3, "lifetime_ps": 6.4, "percent_of_heat": 2.7}, {"branch": 2, "at": "q = (1/5, 0, 1/5)", "equivalent_wavevectors": 6, "frequency_cm-1": 32, "speed_km_per_s": 3.3, "lifetime_ps": 16, "percent_of_heat": 2.5}, {"branch": 3, "at": "q = (1/5, 0, 1/5)", "equivalent_wavevectors": 6, "frequency_cm-1": 56, "speed_km_per_s": 5.4, "lifetime_ps": 5.6, "percent_of_heat": 2.4}], "heat_capacity_weighted_anharmonic_linewidth_percent_of_frequency": 3.9, "cubic_forces_at_classical_thermal_displacements_percent_of_harmonic": 20, "four_phonon_percent_of_heat_carrying_phonons_scattering": 9, "tunnelling_percent_of_conductivity": 18}, "ground_state": {"method": "r²SCAN", "program": "our DFT code", "energy_above_hull_meV_per_atom": 0, "magnetic_order_without_4f_moments": "none"}, "notes_on_the_results": {"notes": ["The conductivity would be 8% higher without four-phonon scattering, and unchanged in the relaxation-time approximation.", "Our own correction for the longest sound waves, which phono3py's mesh samples poorly, gives 11% of the conductivity.", "The grains' walls are taken to scatter every phonon. The conductivity in grains includes 0.52 W/(m K) of tunnelling, which was calculated again with the walls' scattering added to the modes' widths. The values by axis within one grain include tunnelling.", "Tunnelling isn't calculated again for the mean values without four-phonon scattering and with one isotope of each element, but is held at 0.52 W/(m K).", "By the fitted force constants, the lowest optical mode at Γ is 96 cm⁻¹, moving the atoms mostly perpendicular to c, with 63% of its kinetic energy on Ho and 28% on Sr; and the lowest mode of the waves that double the cell, at q = (1/2, 0, 1/2), is 66 cm⁻¹, moving the atoms mostly perpendicular to c, with 40% of its kinetic energy on Sr, 36% on Ho, 14% on O and 11% on Rh. A mode can be low because its atoms are heavy, so these shares needn't show which atom is held most loosely.", "A separate calculation of its harmonic spectrum, by frozen waves, found no imaginary mode at its own wavevectors."]}, "run_times": {"this_property": ["Drawing of randomly displaced supercells: 3 s on 4 vCPUs (AMD EPYC).", "Our DFT code, r²SCAN single point, 56 runs: from 11 s (110 atoms, 2 k-points) to 37 s (110 atoms, 2×2×2 k-mesh) on 16 vCPUs (AMD EPYC), summing to 17 min.", "Our DFT code, r²SCAN single point, 12 runs (66 atoms, 4 k-points): 25 to 30 s each on 4 vCPUs (AMD EPYC), summing to 5.5 min.", "Our DFT code, r²SCAN DFPT permittivity and Born charges with their ground state (22 atoms, 54 k-points, 96-point k-mesh for the field's response in a reduced basis): 2.8 min on 16 vCPUs (AMD EPYC).", "phono3py and FourPhonon, phonon Boltzmann transport with three-phonon scattering and randomly sampled four-phonon processes, after a fit of force constants to given forces (22 atoms, 375 three-phonon q-points): 9.5 min on 16 vCPUs (Intel Xeon).", "Together these used 8.3 vCPU-hours."]}}